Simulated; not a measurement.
{"fragment": "SiCl4", "formula": "SiCl4", "covered_by": "F*, 18 in the cell, or 14.5 a nm²", "face": "tetragonal MoSi₂(112)", "about": "Part of a network of reactions for the thermal atomic layer deposition of MoSi2 on itself. The slab was cut from the crystal at rev-vdW-DF2's lattice (a = 3.215, c = 7.867 Å), and is 8.3 Å thick, with its lowest 57% of atoms held and Si outermost. In rev-vdW-DF2 it had the lowest surface energy of 19 endings of 9 low-index faces that aren't polar, each in its smallest cell, at chemical potentials midway between those of the film's equilibria with its two neighbouring solids. In rev-vdW-DF2's tests of this slab with Cl, CO and an adatom, a finer k-mesh than the energies' moved an energy of adsorption by up to 0.02 eV (1.8%), a wider cell (where the site was the same) by 0.03 eV (2.3%), and more held layers by 0.09 eV (7.4%), where the percentages are of those energies' mean size. Its outer atoms shift off their symmetric places, in patterns that lie within 0.02 eV a cell of one another. The film is taken to be this form of the crystal, though it may grow in another, or be amorphous.", "method": "Plane-wave PAW DFT in our DFT code. rev-vdW-DF2 made the structures and vibrations, from starts that learned potentials proposed, and r²SCAN+rVV10, optB88-vdW and RPBE are single points on those structures. optB88-vdW is close kin to rev-vdW-DF2, so their agreement shows little. RPBE has no dispersion, so it binds large fragments too weakly, to the slab and to each other. A star marks what is adsorbed. Energies are electronic, with no zero-point energy unless they say so. PET-MAD ran with D3 dispersion. The slab is Mo24Si60, with its lowest 48 atoms held, in a cell of 1.24 nm² by 27.5 Å, with a dipole correction. Its k-mesh is 2×2 shifted for structures and 3×3 for energies, which are extrapolated from a Gaussian smearing of 0.2 eV. Each energy had a search for lower electronic states. rev-vdW-DF2's also tested for a magnet, and the other methods have spin only where it found one. In a bond or a structure the slab's atoms are marked (s) and the layer's (l), and z is from the slab's highest atom under the layer alone. Atoms count as bonded within 1.22 times the sum of their covalent radii plus 0.1 Å, and hollows of different stacking aren't told apart. Wavenumbers are with the slab held still, so by the reduced mass the stretch of a bond to one of its atoms is too low, by up to about half where that atom is much the lighter. The layer is held still too, so the stretch of a heavy atom's bond to one of its light atoms can be several times too low. The layer's copies are spectators, and whatever the equation names is added to them. Every structure has that same count, which stay whole on the slab but are arranged anew, and its energy is taken against the layer alone, as its own search arranged it, which needn't be the lowest way. What is added can squeeze the spectators into the rest of a small cell, which can cost more than on a wide face at this coverage. Only a metal atom that is added, bare or in a complex, may bond to spectators, and not if one of its ligands is their like. Any other bond to one counts as another species, and so as another step. Whether such a layer would form, or last at a process's temperature, isn't tested here.", "the_layer_alone_in_rev-vdW-DF2": {"copies_by_their_bonds": {"F to 1 Si": 13, "F to 1 Mo and 1 Si": 3, "F to 2 Si": 2}, "it_rebuilds_the_face": "It moves atoms of the slab by up to about 1.5 Å."}, "known_errors": ["Against 9 binding energies of H, O and small molecules on Ru, Rh and Ir, derived from measurements, the mean absolute error was 0.33 eV (29% of the mean size) in rev-vdW-DF2, 0.49 (43%) in r²SCAN+rVV10, 0.33 (29%) in optB88-vdW and 0.29 (25%) in RPBE. In rev-vdW-DF2, all of them were too strong. RPBE's error is mostly that of NH₃ and two alkanes, which it binds too weakly or not at all. In rev-vdW-DF2, 7 differences between them of over 0.2 eV (0.61 on average) were 25% off, and 100% had the right sign. So rev-vdW-DF2 missed our pass mark (0.2 eV and 25%, with differences under 50% off and 85% right in sign). Trends between faces are barely tested. No measured case had a halogen, a precursor or a large ligand, or was on Mo or a compound.", "That check is of clean faces. Among spectators only two values were checked, water's binding among O on Ru and CO's barrier to burning among O on Rh (with 0.44 of a layer, against the measured 0.5), and the mean absolute error was 0.18 eV (20% of the mean size) in rev-vdW-DF2, 0.33 (37%) in r²SCAN+rVV10, 0.18 (21%) in optB88-vdW and 0.27 (30%) in RPBE. These are too few for a pass.", "A lower arrangement may exist. A fragment that is no step's reactant has seldom had such a start.", "Of 161 random states and tops on covered faces, a search twice as long from another seed found one lower by over 0.1 eV for 29 (18%), by 1.12 eV at most, and only a higher one for 25. It found one for 1 of the 2 that had none.", "In 14 random cases with no spin in the narrower cells, VASP's r²SCAN+rVV10 gave the saddles' heights over their two ends within 0.008 eV of this program's on average (1.0% of their mean size), and 0.04 eV at worst."], "search": "The learned potential PET-MAD relaxed 112 starts, and then 64 changes to the lowest. The starts brought the free molecule down onto the layer or into a hole in it, or took its poses from the clean face, so a lower form may lie behind a barrier. Some were set aside, as one of the slab's atoms left its site (24 starts). Another learned potential relaxed the lowest again. DFT relaxed 5 of the proposed structures.", "reaction": "SiCl4(g) → SiCl4*", "its_energy_eV": {"covered": {"rev-vdW-DF2": -0.4, "r²SCAN+rVV10": -0.55, "optB88-vdW": -0.53, "RPBE": 0.45, "range": "1.00 eV, 207% of their mean size (0.15 eV without RPBE)", "signs": "differ, but only by RPBE's"}, "clean": {"rev-vdW-DF2": -0.41, "r²SCAN+rVV10": -0.42, "optB88-vdW": -0.52, "RPBE": 0.23}}, "rise_from_the_clean_face_eV": {"rev-vdW-DF2": 0.01, "r²SCAN+rVV10": -0.12, "optB88-vdW": -0.02, "RPBE": 0.22, "range": "0.34 eV, of values near zero (0.13 eV without RPBE)", "signs": "differ, but only by RPBE's"}, "in_rev-vdW-DF2": {"bonded": "it lies clear of the slab", "bonded_on_the_clean_face": "no bond to the slab", "bonds_to_the_slab_Å": "none, and the nearest contact is 3.60 Å", "own_bonds_Å": {"Cl1–Si2": 2.03, "Si2–Cl3": 2.06, "Si2–Cl4": 2.03, "Si2–Cl5": 2.03}, "bader_charge_e": 0.05, "bader_charges_e": {"Cl1": -0.7, "Si2": 2.87, "Cl3": -0.71, "Cl4": -0.7, "Cl5": -0.71}, "work_function_eV": {"the_layer_alone": 6.87, "with_it": 6.54}, "wavenumbers_cm-1": "17 22 25 34 41 52 140 143 206 207 211 396 564 597 601", "to_the_nearest_spectators_Å": ["Cl3–F(l) 3.14", "Cl3–F(l) 3.16", "Cl3–F(l) 3.23"], "structure_Å": "Cl1 0.00 0.00 3.92; Si2 -1.21 -1.62 3.76; Cl3 -2.38 -1.43 2.08; Cl4 -0.13 -3.32 3.61; Cl5 -2.46 -1.72 5.37; F(l) -4.53 -0.85 -0.14; F(l) -3.82 -3.37 0.04; F(l) -2.14 1.61 1.01"}, "doubts": ["Some of these results are doubtful; see the notes after them."], "notes_on_the_results": {"doubts": ["SiCl4*, with the layer, moves an atom of the slab by about 1.29 Å, so it doesn't simply lie on the face as that was cut."]}, "run_times": ["a search for a fragment's layers with the learned potential PET-MAD (113 atoms): 2,383 s on 16 vCPUs (AMD EPYC).", "anneals by molecular dynamics, and relaxations with a learned potential, and not DFT (102 atoms): 85 s on one shared H100.", "relaxations with a learned potential, and not DFT, 2 runs (102 to 107 atoms): 2 to 3 s each on one shared H100.", "rev-vdW-DF2 relaxation of a slab in our DFT code, 10 runs (102 to 107 atoms): 77 to 184 s each on 16 vCPUs (AMD EPYC, Intel Xeon).", "rev-vdW-DF2 single point on a slab in our DFT code, with a search for lower electronic states, 4 runs (102 to 107 atoms): 32 to 491 s each on 16 vCPUs (AMD EPYC, Intel Xeon).", "a search for a fragment's poses with the learned potential PET-MAD (89 atoms): 481 s on 16 vCPUs (AMD EPYC).", "a search for a fragment's poses among spectators with the learned potential PET-MAD (107 atoms): 1,369 s on 16 vCPUs (Intel Xeon).", "r²SCAN+rVV10 single point on a slab in our DFT code, with a search for lower electronic states, 2 runs (102 to 107 atoms): 137 to 169 s each on 16 vCPUs (AMD EPYC).", "optB88-vdW single point on a slab in our DFT code, with a search for lower electronic states, 2 runs (102 to 107 atoms): 64 s each on 16 vCPUs (Intel Xeon).", "RPBE single point on a slab in our DFT code, with a search for lower electronic states, 2 runs (102 to 107 atoms): 31 to 32 s each on 16 vCPUs (AMD EPYC).", "rev-vdW-DF2 force constants of an adsorbate by finite differences in our DFT code (107 atoms): 522 s on 16 vCPUs (AMD EPYC)."]}